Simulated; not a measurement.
{"material": "amorphous Hf₅₉Al₄₁ oxide", "family": "amorphous high-κ oxides", "design": {"base": "Hf", "second": "Al", "second_percent": 41, "third": null, "third_percent": 0, "fourth": null, "fourth_percent": 0, "nitrogen": 0}, "nominal_atomic_percent": {"Al": 14.67, "Hf": 21.11, "O": 64.22}, "method": "The learned potential PET-MAD-S 1.6 cooled 6 melts of about 100 atoms (starting temperature 4300 to 4500 K) at 94 to 98 K/ps, with its pressure corrected to DFT's, to 45% of their starting temperature, and then to 300 K in a few ps. r²SCAN+rVV10 then relaxed each glass's atoms and volume at 0 K. Springs kept the hot anions from pairing. So fast a quench leaves more disorder than a real glass has, and the composition may really crystallise or unmix. VASP then calculated the cells in r²SCAN+rVV10 at one k-point, without spin. A cell counts as relaxed if no force is over 0.15 eV/Å. A learned potential proposes how the ions follow a strain or a field, and directions in which it slides are pinned. That can leave one cell's modulus a fifth too high. The moduli are Voigt's averages, an upper bound. Neighbours are counted within 1.32 times the cation's usual distance to its three nearest anions, and their means are over the cations. The mean bond length averages each kind of bond's median. The formation energy is from the elements' crystals and molecules, whose runs had their own cutoff and k-meshes, with no correction. The electrons' responses are plain r²SCAN's. The spectrum is of independent electrons on a finer mesh, with the empty bands raised by HSE06's shift. Tauc's line is fitted where α is 30,000 to 200,000 per cm, and no gap is given where it ends well below the cells' lowest transitions. The index is at 633 nm, from ε∞ in a finite field, with that spectrum's dispersion.", "check_against_measurements": {"summary": "Against measurements on dense films and bulk glasses of oxides and oxynitrides, this method's mean error, and its root-mean-square error in a change, were: density 1% low and 5% (45 cases); Young's modulus 18% low and 21% (29 cases); index 1% high and 3% (34 cases); dielectric constant κ 3% low and 37% (76 cases); Tauc gap 13% low and 23% (31 cases, and 1 with no value). Over amorphous materials of all sorts, they were 1% high and 2% for 50 bond lengths, and 1% high and 13% for 53 coordination numbers. No formation energy or thermal conductivity was compared.", "properties": {"density": {"bar": "met", "least_change_taken_as_resolved": "12%"}, "Young's modulus": {"bar": "missed, with an error in a change of 21% (23% among films), against a bar of 11% and 64% for predicting no change", "least_change_taken_as_resolved": "26%"}, "refractive index": {"bar": "missed, with an error in a change of 4.1% among films, against a bar of 3.5% and 19% for predicting no change", "least_change_taken_as_resolved": "7%"}, "dielectric constant κ": {"bar": "missed, with an error in a change of 37% (45% among films), against a bar of 15% and 90% for predicting no change", "least_change_taken_as_resolved": "57%"}, "Tauc gap": {"bar": "missed, with an error in a change of 23%, against a bar of 9% and 39% for predicting no change", "least_change_taken_as_resolved": "26%"}, "mean bond length": {"bar": "missed, with an error in a change of 2.7% among films, against a bar of 2% and 22% for predicting no change", "least_change_taken_as_resolved": "4%"}, "mean coordination number": {"bar": "missed, with an error in a change of 13% (15% among films), against a bar of 10% and 69% for predicting no change", "least_change_taken_as_resolved": "17%"}}}, "density_g_per_cm3": {"mean": 7.548, "standard_error": 0.114, "cells": 6}, "youngs_modulus_gpa": {"mean": 152.916, "standard_error": 3.144, "cells": 6}, "refractive_index": {"mean": 1.979, "standard_error": 0.017, "cells": 4}, "static_dielectric_constant": {"mean": 17.254, "standard_error": 1.237, "cells": 4}, "tauc_gap_ev": {"mean": 5.63, "standard_error": 0.087, "cells": 4}, "mean_coordination": {"mean": 5.804, "standard_error": 0.087, "cells": 6}, "mean_bond_length_angstrom": {"mean": 2.014, "standard_error": 0.006, "cells": 6}, "formation_energy_ev_per_atom": {"mean": -3.53, "standard_error": 0.004, "cells": 6}, "reuss_lower_bound_on_youngs_modulus_gpa": 135.707, "neighbours": {"Al": {"O": {"number": 4.818, "median_distance_angstrom": 1.823}}, "Hf": {"O": {"number": 6.492, "median_distance_angstrom": 2.112}}, "O": {"Al": {"number": 1.104, "median_distance_angstrom": 1.823}, "Hf": {"number": 2.13, "median_distance_angstrom": 2.112}}}, "spectrum": {"note": "Near and below the gap it includes the defect states that so fast a quench leaves.", "photon_energy_ev": [4.6, 5.1, 5.6, 6.1, 6.6, 7.1, 7.6, 8.1, 8.6], "epsilon_2": [0.0, 0.002, 0.038, 0.253, 0.908, 2.026, 3.194, 3.972, 4.281]}, "notes_on_the_results": {"remarks": ["HSE06's highest filled and lowest empty levels at Γ, which may be a defect's, lie 5.01, 5.78, 5.43, 5.49 eV apart in the cells. It puts the six levels on each side of the gap 1.14 eV further apart, on average, than r²SCAN does.", "Tauc's line is fitted to the cells' mean r²SCAN spectrum of independent electrons, raised by that much, where α is 30,000 to 200,000 cm⁻¹. α first reaches 10,000 cm⁻¹ at 5.80 eV and 100,000 cm⁻¹ at 6.55 eV.", "The cells' own indices are 2.002, 1.961, 1.942, 2.012, and those cells' mean density is 7.627 g/cm³."]}, "run_times": ["melt and quench on the learned potential PET-MAD-S 1.6 (with VASP's single points, to correct its pressure), 4 runs (98 atoms): 2,858 to 3,148 s each on 4 vCPUs (Intel Xeon).", "r²SCAN+rVV10 relaxation in VASP, 6 runs (98 to 103 atoms): 214 to 661 s each on 16 vCPUs (AMD EPYC, Intel Xeon).", "r²SCAN response to a field in VASP, 4 runs (98 to 103 atoms): 679 to 1,653 s each on 16 vCPUs (AMD EPYC).", "r²SCAN+rVV10 force constants in VASP, 4 runs (98 to 103 atoms): 515 to 835 s each on 16 vCPUs (AMD EPYC, Intel Xeon).", "r²SCAN+rVV10 elastic constants in VASP, 6 runs (98 to 103 atoms): 695 to 1,142 s each on 16 vCPUs (AMD EPYC, Intel Xeon).", "HSE06 levels in VASP, 4 runs (98 to 103 atoms): 125 to 181 s each on 16 vCPUs (AMD EPYC, Intel Xeon).", "r²SCAN optical spectrum in VASP, 4 runs (98 to 103 atoms): 430 to 606 s each on 16 vCPUs (AMD EPYC).", "melt and quench on the learned potential PET-MAD-S 1.6, 2 runs (103 atoms): 4,311 to 4,903 s each on 4 vCPUs (Intel Xeon)."]}